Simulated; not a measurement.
{"formula": "Cu0.333Ag2.667PSe4", "space_group": "Pmn2_1", "property": "random alloy", "of": {"alloy": "(Cu1-xAgx)3PSe4", "x": 0.889}, "method": {"name": "r²SCAN on a special quasirandom cell of 96 atoms, at 0 K and without the entropy of mixing; the gap is HSE06's without spin–orbit coupling, self-consistent on one k-point, plus what a dense mesh adds in the end members, and with degenerate band edges averaged", "program": "The DFT code, and icet 4.0 for the arrangement", "known_error": "In our tests on 80 compounds of Cu or Ag, HSE06 missed the measured gap by 0.35 eV on average, and was usually too narrow."}, "notes": ["A point with no name holds a band edge of an end member, and in the alloy may lie on a valley's slope.", "In our tests two codes' mixing energies differed by up to 1.3 meV per atom, which here would be 0.04 eV in the interaction parameter.", "The cell holds only 4 Cu atoms, so it is a rough stand-in for a random alloy.", "The distances are means over each shared site's 4 nearest atoms.", "Cu is spread evenly over 2 kinds of site, though real atoms may prefer one.", "The formation energy is relative to fcc Ag, fcc Cu, black P (measured enthalpies usually start from red P or else from white P, which lies higher) and trigonal Se.", "Coordinates of k are in the reciprocal axes of the conventional cell."], "structure": {"cell": {"a": 8.003, "b": 7.134, "c": 6.737}, "sites": [[{"Cu": 0.111, "Ag": 0.889}, "2a", 0, 0.1506, 0], [{"Cu": 0.111, "Ag": 0.889}, "4b", 0.2237, 0.2927, 0.4249], ["P", "2a", 0, 0.8082, 0.4527], ["Se", "2a", 0, 0.0907, 0.5923], ["Se", "2a", 0, 0.8044, 0.1225], ["Se", "4b", 0.2263, 0.6494, 0.5534]], "relaxed_in": "r²SCAN", "starting_structure": "one between the relaxed Cu3PSe4 and Ag3PSe4, both begun in the structure of Cu3PSe4, which is a measured one from the Crystallography Open Database"}, "values": {"band_gap_eV": 1.44, "band_gap_with_spin_orbit_eV": 1.43, "gap_type": "direct", "valence_top_at": "Γ", "conduction_bottom_at": "Γ", "gaps_to_the_conduction_edge_at_other_points_eV": {"near k = (0, 0, 0.37)": 1.87}, "bowing_at_this_x_eV": null, "end_members_gaps_in_this_structure_eV": {"Cu3PSe4": 1.07}, "mixing_energy_meV_per_atom": 5.0, "interaction_parameter_eV_per_shared_site": 0.135, "formation_energy_eV_per_atom": -0.161, "density_g_per_cm3": 5.66, "volume_Å3_per_atom": 24.04, "volume_above_vegards_law_percent": 0.5, "mean_nearest_neighbour_distances_Å": {"Cu–Se": 2.44, "Ag–Se": 2.68}}, "ground_state": {"method": "r²SCAN", "program": "dft", "energy_above_hull_meV_per_atom": 8}, "notes_on_the_results": {"notes": ["The bowing has no value, since the end members' structures differ too much. Taken as they stand, the gaps would give 0.51 eV.", "That figure is of the gap at Γ, which is 1.07 eV in Cu3PSe4 and 1.54 in Ag3PSe4.", "In the form that it relaxes to, Ag3PSe4 has a gap of 1.41 eV.", "Ag3PSe4 keeps this space group, but differs much from Cu3PSe4 in its atoms' places or its cell's shape, and the mixing energy and Vegard's law are taken from that form.", "Among measured and predicted phases the hull is of Ag2PSe3 (P2_12_12_1), Ag7PSe6 (P2_13), CuSe (P-3m1) and AgSe2 (Pnnm), and lies 3 meV per atom below those end members.", "The structure is the supercell's average, in Cu3PSe4's symmetry, and the atoms lie up to 0.52 Å from its sites. A learned potential took the relaxation's first steps, and DFT finished it."]}, "run_times": {"this_property": ["r²SCAN single point, 5 runs (16 atoms): from 9 s (36 k-points, light settings) to 77 s (120 k-points) on 4 vCPUs (AMD EPYC), summing to 3.2 min.", "r²SCAN relaxation (16 atoms, 72 k-points, 5 steps): 11 s on 16 vCPUs (AMD EPYC).", "r²SCAN single point with band energies (16 atoms, 72 k-points, bands at 95 k-points): 16 s on 16 vCPUs (AMD EPYC).", "r²SCAN single point with band energies (16 atoms, 72 k-points, bands at 4 k-points): 16 s on 4 vCPUs (AMD EPYC).", "The learned potential PET-MAD, first guess at the structure, which DFT may not use (16 atoms): 76 s on 4 vCPUs (AMD EPYC).", "r²SCAN single point, 7 runs (16 atoms): from 31 s (48 k-points) to 47 s (128 k-points) on 4 vCPUs (AMD EPYC), summing to 4.6 min.", "r²SCAN relaxation, 3 runs: from 19 s (16 atoms, 54 k-points, 6 steps) to 5.2 min (96 atoms, 2×2×2 k-mesh, 9 steps) on 16 vCPUs (AMD EPYC), summing to 6.0 min.", "r²SCAN single point with band energies, 2 runs: 30 s (16 atoms, 72 k-points, bands at 94 k-points) and 37 s (96 atoms, 1 k-point, bands at 2 k-points) on 16 vCPUs (AMD EPYC).", "r²SCAN single point with band energies, 3 runs (16 atoms): from 13 s (6 k-points, bands at 3 k-points) to 36 s (72 k-points, bands at 11 k-points) on 4 vCPUs (AMD EPYC), summing to 63 s.", "The learned potential PET-MAD, relaxations of the shaken end members, with the choice of their supercell (96 atoms): 75 s on 4 vCPUs (AMD EPYC).", "HSE06 single point with band energies, 4 runs (16 atoms, bands at 3 k-points): from 35 s (6 k-points) to 57 s (54 k-points) on 16 vCPUs (AMD EPYC), summing to 3.2 min.", "icet and the learned potential PET-MAD, search for a special quasirandom structure, and its relaxation to start DFT from (96 atoms): 77 s on 4 vCPUs (AMD EPYC).", "r²SCAN+SOC single point with band energies, 2 runs (16 atoms, 6 k-points, bands at 3 k-points): 42 to 47 s each on 4 vCPUs (AMD EPYC).", "HSE06 single point with unfolded bands (96 atoms, 1 k-point, bands at 2 k-points): 34 min on 32 vCPUs (AMD EPYC).", "Together these used 22 vCPU-hours.", "Its runs, timed or not, include those on its pure end members."]}}